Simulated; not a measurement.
{"material": "amorphous SiO₂/largely crystalline HfO₂ with an oxide layer of 75% Nb and 25% Mg", "family": "dipole layers between amorphous silica and largely crystalline hafnia", "design": {"dopant": "Mg", "codopant": "Nb", "share": 75}, "added_cations_1e14_per_cm2": {"Mg": 1.81, "Nb": 5.44}, "method": "Learned potentials made this structure. NEP89 quenched the two films, and PET-MAD relaxed them, and then, with every mass set to 25 u, melted the middle of the stack at 5000 K, held it at 3200 K for 4.5 ps, cooled it to 1400 K in 9 ps and then to 100 K, and relaxed it. r²SCAN at 500 eV (PAW, Γ point, dipole correction) then relaxed it for up to 12 steps, towards 0.12 eV/Å. Atoms tagged 0 stayed where the potentials put them, and those tagged 2 moved as one body. The undoped stacks' and crystalline oxides' values were calculated beforehand in the DFT code, with the same PAW files. A threshold shift is the vacuum step of a blank, which is the same stack with a layer of HfO₂, less this stack's.", "check_against_measurements": "This method missed its check: for six elements, differences between mean shifts were 0.32 V off, where 0.25 was allowed and predicting no change gives 0.44. That supports a large change's direction, and not its size. The other quantities are unchecked. No measured shift was compared for Nb.", "limits": "There is no silicon channel, gate metal or fixed charge, and the layer was put at the interface by hand. The potentials have no explicit long-range electrostatics. PET-MAD's energies favour large dipoles more than r²SCAN's do, so it probably exaggerates differences between layers. The slab's free faces can set its gap. The melt's height is fixed by an assumed volume for each oxide, which the added thickness mostly repeats.", "note": "This is one small glass. Its step scatters from glass to glass by 0.6 to 1.2 V, depending on the layer, so only the mean of many is a prediction. A state's shares are as the DFT code divides it among the atoms, and another division would give other shares.", "zero_of_the_shifts": "The blank only adds HfO₂ to HfO₂, which should shift nothing, yet its vacuum step lies 0.26 ± 0.05 V from that of the stack with no layer, for an unknown cause. So the zero of these shifts is unsure by about that much, and those from the blank were mostly more negative than the measured ones. This layer's mean shift is negative from the blank and positive from the stack with no layer, so the calculation doesn't show which way it moves a threshold.", "threshold_shift_of_all_cells_V": {"mean": -0.23, "standard_error": 0.07, "cells": 128, "mean_from_the_stack_with_no_layer": 0.035}, "r2SCAN": {"vacuum_step_hafnia_less_silica_eV": 0.24, "slab_gap_eV": 2.228, "highest_filled_state_shares": {"O": 0.94, "Si": 0.0, "Hf": 0.05, "Nb": 0.01, "Mg": 0.0}, "lowest_empty_state_shares": {"O": 0.33, "Si": 0.03, "Hf": 0.0, "Nb": 0.64, "Mg": 0.01}, "threshold_shift_V": -1.036, "largest_force_left_eV_per_angstrom": 1.597, "dopants": {"Mg": {"effective_coordination_number": 3.31, "oxygen_bond_angstrom": 1.987, "share_of_its_oxygens_on_Si": 0.57, "share_of_its_oxygens_on_Hf": 0.0}, "Nb": {"effective_coordination_number": 4.66, "oxygen_bond_angstrom": 1.929, "share_of_its_oxygens_on_Si": 0.26, "share_of_its_oxygens_on_Hf": 0.56}}, "Si_O_Si_bridges": 42, "oxygens_on_one_Si": 12, "O_O_bonds": 0}, "structure_from_the_learned_potentials": {"cell_angstrom": [10.5, 10.5, 29.0], "elements": "O Si O O Si O O O Si O O O Si Si O O Si O O Si Si Si O O O O O O O Si Si O O Si O Si Si O Si O O O O O O O Si O O Si O Si O Si O Si O O O Si O O O Si O O Si Si O O O O O O Hf O O Hf O Hf O Hf O O Hf O O O O O O Hf O O Hf Hf O O Hf O Hf O O O O O O Hf Hf Hf O Hf O Hf Hf O Hf O O O O Hf O O O Hf Hf O O Hf O O O Hf O O Hf O O O Hf O O O O O O Nb O O O O O O Mg O O Nb Nb O Mg O O Nb Nb O O Nb O", "tags": "1110100111100111100000000110110111001101000010001111101001101001000010112221222212112121221121211111221121111122211211221122122112221211122212211111111111111111111111111", "positions_angstrom": [[0.537, 8.656, 12.192], [9.628, 9.401, 11.862], [5.946, 6.11, 9.026], [5.727, 4.44, 7.167], [4.374, 8.376, 11.423], [9.86, 3.636, 5.767], [4.069, 10.345, 7.506], [7.62, 7.661, 10.216], [10.262, 1.781, 15.324], [6.985, 3.823, 9.564], [5.764, 7.93, 12.09], [3.89, 1.062, 5.163], [5.192, 7.603, 5.951], [6.333, 2.032, 12.303], [0.972, 4.848, 9.902], [3.238, 5.757, 8.986], [1.652, 6.09, 9.096], [2.062, 2.992, 5.516], [9.553, 6.292, 5.925], [6.739, 4.906, 8.324], [4.602, 10.347, 5.96], [10.162, 10.208, 6.393], [0.714, 2.523, 7.703], [4.682, 3.587, 5.079], [3.867, 2.398, 7.422], [7.437, 5.995, 12.34], [2.256, 0.952, 12.118], [0.279, 1.008, 5.596], [8.696, 2.028, 8.8], [8.479, 8.622, 9.225], [3.622, 2.554, 5.802], [1.441, 7.401, 10.046], [4.727, 2.016, 11.924], [7.309, 7.543, 11.818], [6.201, 0.14, 6.128], [4.479, 6.776, 8.795], [1.509, 7.485, 11.676], [0.443, 1.649, 10.202], [4.22, 1.172, 8.448], [3.362, 1.153, 9.785], [7.399, 4.626, 5.191], [4.439, 8.884, 5.253], [8.222, 4.952, 7.638], [5.248, 6.187, 5.156], [5.847, 1.479, 8.813], [1.017, 6.368, 7.632], [5.783, 4.693, 5.574], [9.318, 7.638, 8.261], [0.954, 6.054, 12.238], [0.843, 4.603, 11.514], [4.331, 9.972, 11.56], [3.686, 0.914, 11.358], [9.851, 0.422, 12.418], [8.778, 4.847, 6.091], [8.861, 5.587, 18.175], [7.301, 9.563, 6.631], [8.658, 9.953, 5.852], [0.812, 2.08, 14.075], [3.052, 7.728, 12.12], [10.303, 7.266, 7.016], [7.28, 1.734, 10.988], [10.142, 0.188, 7.947], [4.367, 7.405, 7.322], [7.199, 2.149, 9.427], [7.586, 9.566, 8.233], [0.325, 8.695, 6.363], [10.347, 1.604, 8.714], [0.586, 2.57, 6.088], [9.972, 3.726, 11.767], [6.732, 8.081, 6.228], [9.377, 9.508, 10.254], [4.37, 7.979, 9.86], [8.666, 9.454, 21.907], [5.167, 6.732, 22.106], [1.668, 8.206, 23.492], [2.946, 3.222, 15.88], [3.409, 1.81, 23.915], [10.414, 0.369, 22.385], [5.16, 4.202, 21.909], [10.414, 5.618, 22.392], [4.075, 6.048, 16.739], [5.169, 8.205, 23.496], [3.643, 5.365, 20.042], [10.194, 8.167, 16.684], [6.915, 0.368, 22.393], [3.415, 8.065, 19.973], [6.913, 1.807, 23.921], [6.92, 2.675, 20.113], [10.417, 9.501, 23.859], [1.665, 6.731, 22.104], [6.669, 0.843, 13.301], [6.817, 1.491, 18.476], [1.663, 1.482, 22.1], [8.922, 0.456, 18.379], [8.661, 2.954, 23.496], [1.613, 9.129, 19.829], [2.142, 2.361, 18.356], [3.287, 0.035, 20.265], [8.788, 9.431, 19.779], [4.666, 8.285, 17.755], [1.661, 2.953, 23.493], [6.92, 9.501, 23.869], [10.422, 5.494, 16.308], [7.258, 4.697, 15.405], [3.416, 7.062, 23.915], [6.842, 10.409, 20.11], [0.056, 2.559, 16.735], [5.205, 3.807, 19.9], [0.251, 1.501, 18.52], [8.921, 4.083, 16.42], [10.413, 1.807, 23.917], [3.415, 5.618, 22.39], [8.666, 6.732, 22.105], [1.465, 9.342, 16.43], [1.856, 3.862, 19.825], [8.664, 1.484, 22.103], [8.602, 9.525, 16.669], [10.307, 8.067, 19.543], [3.419, 9.504, 23.867], [10.418, 7.059, 23.92], [10.323, 5.387, 20.298], [8.592, 4.276, 19.801], [5.172, 9.452, 21.91], [5.165, 1.48, 22.107], [8.216, 3.128, 18.007], [8.668, 8.205, 23.493], [6.914, 5.617, 22.394], [3.513, 2.92, 20.378], [4.564, 4.448, 13.868], [3.414, 0.368, 22.39], [6.904, 4.25, 23.87], [1.671, 9.453, 21.906], [7.864, 8.589, 18.232], [5.161, 2.956, 23.495], [6.854, 5.268, 20.248], [0.01, 0.11, 20.314], [4.869, 9.572, 19.611], [8.655, 4.204, 21.912], [6.918, 7.058, 23.921], [1.661, 4.202, 21.91], [3.347, 6.638, 18.51], [10.406, 4.25, 23.866], [3.41, 4.253, 23.867], [10.467, 2.917, 19.829], [7.488, 9.199, 15.137], [1.818, 7.871, 17.959], [5.659, 6.855, 14.625], [3.639, 1.963, 16.937], [4.878, 9.465, 15.06], [1.91, 3.578, 12.181], [5.067, 0.454, 18.214], [8.941, 2.618, 14.928], [5.061, 1.626, 15.573], [6.79, 3.515, 12.731], [8.07, 4.269, 11.509], [8.397, 8.553, 12.495], [1.265, 10.266, 18.208], [0.595, 1.84, 12.149], [6.22, 0.222, 15.053], [1.614, 5.413, 18.39], [2.871, 3.488, 13.994], [2.696, 8.088, 15.412], [5.189, 2.941, 18.046], [6.192, 5.178, 13.987], [0.022, 6.491, 17.905], [7.32, 0.745, 16.56], [2.705, 0.443, 16.266], [4.45, 7.722, 15.904], [10.303, 0.164, 15.703]]}, "structure_after_r2SCAN": {"cell_angstrom": [10.5, 10.5, 29.0], "elements": "O Si O O Si O O O Si O O O Si Si O O Si O O Si Si Si O O O O O O O Si Si O O Si O Si Si O Si O O O O O O O Si O O Si O Si O Si O Si O O O Si O O O Si O O Si Si O O O O O O Hf O O Hf O Hf O Hf O O Hf O O O O O O Hf O O Hf Hf O O Hf O Hf O O O O O O Hf Hf Hf O Hf O Hf Hf O Hf O O O O Hf O O O Hf Hf O O Hf O O O Hf O O Hf O O O Hf O O O O O O Nb O O O O O O Mg O O Nb Nb O Mg O O Nb Nb O O Nb O", "tags": "1110100111100111100000000110110111001101000010001111101001101001000010112221222212112121221121211111221121111122211211221122122112221211122212211111111111111111111111111", "positions_angstrom": [[0.51, 8.654, 12.175], [9.608, 9.406, 11.838], [5.95, 6.12, 9.008], [5.727, 4.44, 7.167], [4.334, 8.423, 11.404], [9.86, 3.636, 5.767], [4.069, 10.345, 7.506], [7.595, 7.672, 10.21], [9.738, 1.809, 15.179], [6.952, 3.815, 9.535], [5.737, 8.024, 12.068], [3.89, 1.062, 5.163], [5.192, 7.603, 5.951], [6.177, 2.113, 12.233], [1.012, 4.83, 9.937], [3.24, 5.755, 8.969], [1.65, 6.078, 9.109], [2.062, 2.992, 5.516], [9.553, 6.292, 5.925], [6.739, 4.906, 8.324], [4.602, 10.347, 5.96], [10.162, 10.208, 6.393], [0.714, 2.523, 7.703], [4.682, 3.587, 5.079], [3.867, 2.398, 7.422], [7.352, 6.069, 12.362], [2.208, 0.982, 12.185], [0.279, 1.008, 5.596], [8.678, 2.019, 8.793], [8.471, 8.615, 9.224], [3.622, 2.554, 5.802], [1.43, 7.392, 10.047], [4.589, 2.109, 11.776], [7.272, 7.601, 11.816], [6.201, 0.14, 6.128], [4.479, 6.776, 8.795], [1.491, 7.483, 11.683], [0.418, 1.652, 10.194], [4.22, 1.172, 8.448], [3.268, 1.135, 9.721], [7.399, 4.626, 5.191], [4.439, 8.884, 5.253], [8.222, 4.952, 7.638], [5.248, 6.187, 5.156], [5.829, 1.468, 8.822], [1.017, 6.368, 7.632], [5.783, 4.693, 5.574], [9.318, 7.638, 8.261], [0.957, 6.051, 12.252], [0.886, 4.588, 11.563], [4.254, 10.018, 11.496], [3.568, 0.947, 11.307], [9.765, 0.418, 12.358], [8.778, 4.847, 6.091], [8.105, 5.549, 18.025], [7.301, 9.563, 6.631], [8.658, 9.953, 5.852], [0.429, 2.041, 14.04], [3.037, 7.741, 12.11], [10.303, 7.266, 7.016], [7.219, 1.748, 11.0], [10.142, 0.188, 7.947], [4.367, 7.405, 7.322], [7.188, 2.156, 9.441], [7.586, 9.566, 8.233], [0.325, 8.695, 6.363], [10.347, 1.604, 8.714], [0.586, 2.57, 6.088], [9.975, 3.746, 11.787], [6.732, 8.081, 6.228], [9.386, 9.483, 10.227], [4.36, 7.981, 9.851], [7.989, 9.52, 21.731], [4.49, 6.797, 21.93], [0.991, 8.271, 23.316], [2.304, 3.247, 15.855], [2.732, 1.876, 23.739], [9.737, 0.435, 22.209], [4.483, 4.268, 21.733], [9.737, 5.684, 22.216], [3.46, 6.098, 16.639], [4.492, 8.271, 23.32], [3.022, 5.356, 19.901], [9.457, 8.282, 16.549], [6.238, 0.433, 22.217], [2.742, 8.097, 19.822], [6.236, 1.873, 23.745], [6.299, 2.745, 19.954], [9.74, 9.566, 23.683], [0.988, 6.797, 21.928], [6.333, 0.896, 13.236], [6.148, 1.553, 18.291], [0.986, 1.547, 21.924], [8.247, 0.459, 18.168], [7.984, 3.02, 23.32], [0.955, 9.178, 19.668], [1.501, 2.283, 18.256], [2.602, 0.074, 20.048], [8.058, 9.486, 19.602], [3.932, 8.376, 17.599], [0.984, 3.019, 23.317], [6.243, 9.567, 23.693], [9.882, 5.545, 16.428], [6.894, 4.858, 15.292], [2.739, 7.127, 23.739], [6.144, 10.489, 19.927], [-0.518, 2.527, 16.627], [4.589, 3.875, 19.715], [-0.459, 1.522, 18.427], [8.471, 4.136, 16.344], [9.736, 1.872, 23.741], [2.738, 5.684, 22.214], [7.989, 6.798, 21.929], [0.707, 9.269, 16.308], [1.326, 3.768, 19.703], [7.987, 1.55, 21.927], [7.916, 9.569, 16.494], [9.6, 8.124, 19.413], [2.742, 9.569, 23.691], [9.741, 7.125, 23.744], [9.515, 5.574, 19.998], [7.859, 4.26, 19.616], [4.495, 9.518, 21.734], [4.488, 1.546, 21.931], [7.683, 3.067, 17.873], [7.991, 8.271, 23.317], [6.237, 5.682, 22.218], [2.968, 2.87, 20.226], [4.351, 4.417, 13.755], [2.737, 0.433, 22.214], [6.227, 4.315, 23.694], [0.994, 9.518, 21.73], [7.119, 8.655, 18.071], [4.484, 3.021, 23.319], [6.175, 5.335, 20.067], [-0.694, 0.163, 20.145], [4.186, 9.62, 19.404], [7.978, 4.27, 21.736], [6.242, 7.123, 23.745], [0.984, 4.268, 21.734], [2.662, 6.656, 18.369], [9.73, 4.315, 23.69], [2.733, 4.318, 23.691], [9.858, 3.004, 19.7], [6.757, 9.246, 14.989], [1.074, 7.82, 17.862], [5.068, 6.906, 14.533], [2.925, 1.897, 16.829], [4.194, 9.496, 14.88], [1.89, 3.504, 12.221], [4.39, 0.482, 17.961], [8.524, 2.748, 14.706], [4.198, 1.731, 15.062], [6.578, 3.604, 12.644], [8.081, 4.32, 11.715], [8.37, 8.589, 12.497], [0.566, 10.275, 18.049], [0.505, 1.868, 12.165], [5.52, 0.289, 14.876], [0.991, 5.394, 18.45], [3.118, 2.869, 13.98], [2.011, 8.077, 15.293], [4.62, 2.948, 17.875], [5.856, 5.333, 13.892], [-0.676, 6.429, 18.139], [6.568, 0.864, 16.359], [2.005, 0.441, 16.142], [3.773, 7.765, 15.765], [9.635, 0.197, 15.505]]}, "run_times": ["melt and quench of 2 cells with the learned potential PET-MAD, 64 runs (169 atoms): 3,470 to 7,090 s each on 4 vCPUs (AMD EPYC, Intel Xeon).", "r²SCAN relaxation, 128 runs (169 atoms): 114 to 1,054 s each on 16 vCPUs (AMD EPYC, Intel Xeon).", "HSE06 single point, 4 runs (169 atoms): 475 to 845 s each on 16 vCPUs (AMD EPYC, Intel Xeon)."]}